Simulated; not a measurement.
{"material": "amorphous AlTaO₄ on Si₃Ge", "family": "amorphous insulators on silicon, germanium and other cubic channels", "design": {"channel": "Si3Ge", "host": "Al", "guest": "Ta", "share": 0.5, "nitrogen": 0}, "what": "one periodic stack of amorphous AlTaO₄ and Si₃Ge(001), with two interfaces", "formula": "Al20Ta20Ge24O96Si64", "method": "A stack is periodic, with two abrupt interfaces on Si₃Ge(001), and has no native oxide, interlayer, hydrogen or fixed charge. The insulator has just enough extra anions to take the electrons of the faces' cut bonds. The channel is an unstrained, ordered cell of eight atoms, and not a random alloy. The insulator was melted and quenched between the faces by the learned potential PET-MAD, with every mass set to 25 u, under restraints that keep the channel whole, its back bonds free of anions, the anions apart and the film unpolarised. Then r²SCAN relaxed it for up to about eight steps at one k-point, with the channel's inner planes held, and lined up the two sides by the potentials at their atoms. The insulator's edges are medians over 6 cells of the glass alone, which PET-MAD quenched and r²SCAN relaxed. They are from PBE0 with 1/ε∞ of exact exchange, in one snapshot of PET-MAD's zero-point and 300 K vibrations. The channel's edges are HSE06's at r²SCAN's lattice, with the valence edge raised as spin–orbit coupling raises r²SCAN's. The code is our DFT code, but for the channel's lattice and spin–orbit shift and the glass's ε∞, which are VASP's.", "check_against_measurements": {"summary": "This method failed its check, against internal photoemission from one group on 12 channels and photoemission from seven groups on silicon. Between channels, a change in the insulator's conduction edge over the channel's valence edge was 0.68 eV off (root mean square), where 0.5 was allowed and predicting no change gives 0.70. A change of insulator was 0.69 eV off for electrons, against 0.64, and 0.87 for holes, against 0.92. Without silica, both were about twice as far off as predicting no change. Against internal photoemission, the conduction edges of insulators other than silica lay 0.5 eV too low on silicon, on average, and 0.5 eV too high on germanium. Barriers for holes were 0.7 eV too high on average, and Al₂O₃'s and HfO₂'s on silicon 0.9 to 2.3 eV too high. Nine of the alloy channels weren't compared, SiGe among them. The channel's gap, which the barrier for electrons subtracts, is unchecked, as are the density, the permittivity and the bonds.", "properties": {}}, "caveats": ["The potential feels no long-range field, and it sets where the ions near the interface end up, and so the interface's dipole. Melting eight pairs again in r²SCAN moved their mean barriers by up to 0.7 eV, and the standard errors leave that out.", "A stack has a gap if r²SCAN gives it over 0.3 eV at its one k-point. The others are averaged in, and the mean is unsound if they are the majority.", "By our own rule, a cell is partly crystallised if its cations' strongest Bragg peak is over half a perfect crystal's. Glassy ones have 0.15 to 0.4 of it, and some lie between.", "The hybrid's gaps of these glasses can miss those of real films by about 2 eV either way. Silica's is 9.9 eV against a measured 8.9 (Afanas'ev and Stesmans, 2000)."], "against_photoemission": "This very pair wasn't compared. In the check's Al₂O₃ on Si, the insulator's conduction edge over the channel's valence edge is 1.37 eV below the median of 4 series of measurements (whose values span 0.6 eV), and the barrier for holes is 1.87 eV above the median of 6 series of measurements (whose values span 1.0 eV). In the check's Al₂Hf₂O₇ on Si, the insulator's conduction edge over the channel's valence edge is 0.76 eV below one group's measured value, and the barrier for holes is 1.77 eV above one group's measured value. In the check's AlLaO₃ on Si, the insulator's conduction edge over the channel's valence edge is within 0.1 eV of one group's measured value, and the barrier for holes is 0.36 eV above what follows from that group's gap of the insulator. In the check's Ta₂O₅ on Si, the barrier for holes is 0.53 eV above one group's measured value. This design may miss by another amount.", "this_stack": {"electron_barrier_ev": 2.287, "hole_barrier_ev": 3.16, "r2scan_gap_at_one_k_point_ev": 0.819}, "mean_of_all_stacks": {"electron_barrier_ev": 1.028, "hole_barrier_ev": 4.418, "percent_with_a_gap": 90.0}, "partly_crystallised": false, "strongest_bragg_peak_of_the_cations": 0.208, "mean_atom_of_the_channel_faces": {"bonds_to_insulator_anions": 1.938, "bonds_to_insulator_cations": 0.062, "bonds_along_the_face": 0.125, "share_with_under_four_bonds": 0.0}, "largest_force_left_ev_angstrom": 0.036, "quench_ps": 14.1, "structure_from_learned_potential": {"lattice_angstrom": [[10.99, 0.0, 0.0], [0.0, 10.99, 0.0], [0.0, 0.0, 30.993]], "sites_fractional": [["Si", 0.9681, 0.9694, 0.443], ["Si", 0.2811, 0.2674, 0.4487], ["Si", 0.0162, 0.5148, 0.4523], ["Si", 0.2118, 0.7273, 0.4461], ["Si", 0.521, 0.0301, 0.4393], ["Si", 0.7166, 0.2324, 0.4366], ["Si", 0.4719, 0.4799, 0.4377], ["Si", 0.7594, 0.7685, 0.4494], ["Ge", 0.1219, 0.3685, 0.4065], ["Si", 0.3731, 0.1311, 0.3986], ["Ge", 0.1126, 0.8666, 0.3994], ["Si", 0.3617, 0.6279, 0.4005], ["Ge", 0.6098, 0.3708, 0.3936], ["Si", 0.8728, 0.1241, 0.4008], ["Ge", 0.6207, 0.8696, 0.4012], ["Si", 0.8708, 0.6212, 0.4063], ["Si", 0.9995, 0.2488, 0.3573], ["Ge", 0.2467, 0.9976, 0.3563], ["Si", 0.9903, 0.7405, 0.3554], ["Ge", 0.2425, 0.4962, 0.3559], ["Si", 0.492, 0.2438, 0.3509], ["Ge", 0.7489, 0.9977, 0.3549], ["Si", 0.4939, 0.747, 0.3562], ["Ge", 0.7507, 0.501, 0.3563], ["Si", 0.1236, 0.1264, 0.3103], ["Si", 0.3764, 0.3736, 0.3103], ["Si", 0.1236, 0.6264, 0.3103], ["Si", 0.3764, 0.8736, 0.3103], ["Si", 0.6236, 0.1264, 0.3103], ["Si", 0.8764, 0.3736, 0.3103], ["Si", 0.6236, 0.6264, 0.3103], ["Si", 0.8764, 0.8736, 0.3103], ["Si", 0.9986, 0.0014, 0.2669], ["Si", 0.2514, 0.2486, 0.2669], ["Si", 0.9986, 0.5014, 0.2669], ["Si", 0.2514, 0.7486, 0.2669], ["Si", 0.4986, 0.0014, 0.2669], ["Si", 0.7514, 0.2486, 0.2669], ["Si", 0.4986, 0.5014, 0.2669], ["Si", 0.7514, 0.7486, 0.2669], ["Ge", 0.1236, 0.3736, 0.2226], ["Si", 0.3764, 0.1264, 0.2226], ["Ge", 0.1236, 0.8736, 0.2226], ["Si", 0.3764, 0.6264, 0.2226], ["Ge", 0.6236, 0.3736, 0.2226], ["Si", 0.8764, 0.1264, 0.2226], ["Ge", 0.6236, 0.8736, 0.2226], ["Si", 0.8764, 0.6264, 0.2226], ["Si", 0.9986, 0.2486, 0.1773], ["Ge", 0.2514, 0.0014, 0.1773], ["Si", 0.9986, 0.7486, 0.1773], ["Ge", 0.2514, 0.5014, 0.1773], ["Si", 0.4986, 0.2486, 0.1773], ["Ge", 0.7514, 0.0014, 0.1773], ["Si", 0.4986, 0.7486, 0.1773], ["Ge", 0.7514, 0.5014, 0.1773], ["Si", 0.1236, 0.1264, 0.133], ["Si", 0.3764, 0.3736, 0.133], ["Si", 0.1236, 0.6264, 0.133], ["Si", 0.3764, 0.8736, 0.133], ["Si", 0.6236, 0.1264, 0.133], ["Si", 0.8764, 0.3736, 0.133], ["Si", 0.6236, 0.6264, 0.133], ["Si", 0.8764, 0.8736, 0.133], ["Si", 1.0, 0.9981, 0.0925], ["Si", 0.2537, 0.2495, 0.0889], ["Si", 0.9994, 0.5025, 0.0883], ["Si", 0.2559, 0.7484, 0.0883], ["Si", 0.5004, 0.0029, 0.0881], ["Si", 0.7529, 0.2486, 0.0892], ["Si", 0.4972, 0.5053, 0.0888], ["Si", 0.7586, 0.7457, 0.0911], ["Ge", 0.1304, 0.3822, 0.0418], ["Si", 0.3925, 0.1462, 0.044], ["Ge", 0.1306, 0.8814, 0.0484], ["Si", 0.391, 0.6415, 0.0408], ["Ge", 0.6286, 0.3795, 0.0472], ["Si", 0.887, 0.1254, 0.0478], ["Ge", 0.6301, 0.8673, 0.0487], ["Si", 0.8977, 0.6434, 0.0448], ["Si", 0.0396, 0.16, 0.9959], ["Ge", 0.2256, 0.0497, 0.0116], ["Si", 0.0058, 0.7844, 0.9961], ["Ge", 0.2781, 0.4969, 0.9987], ["Si", 0.5014, 0.2876, 0.9949], ["Ge", 0.7753, 0.9802, 0.0067], ["Si", 0.5516, 0.7306, 0.9962], ["Ge", 0.7569, 0.5186, 0.0081], ["Al", 0.7809, 0.1236, 0.8138], ["Ta", 0.1658, 0.6504, 0.6234], ["O", 0.4227, 0.123, 0.9072], ["O", 0.5995, 0.0801, 0.603], ["O", 0.0556, 0.261, 0.6488], ["O", 0.1823, 0.1008, 0.8895], ["Ta", 0.1087, 0.1034, 0.673], ["Al", 0.9387, 0.7385, 0.7728], ["O", 0.8176, 0.2061, 0.6287], ["Al", 0.1419, 0.8055, 0.9042], ["Al", 0.6294, 0.5196, 0.8662], ["O", 0.5564, 0.9129, 0.8819], ["Ta", 0.5158, 0.3347, 0.5813], ["Al", 0.465, 0.5915, 0.6209], ["O", 0.9887, 0.7072, 0.6642], ["O", 0.0746, 0.3901, 0.7387], ["O", 0.6518, 0.0773, 0.7794], ["O", 0.8617, 0.8744, 0.4576], ["O", 0.9027, 0.5963, 0.742], ["Ta", 0.8652, 0.8563, 0.8495], ["O", 0.0218, 0.4324, 0.8134], ["O", 0.9335, 0.4493, 0.6683], ["Ta", 0.0152, 0.0964, 0.8893], ["Ta", 0.9883, 0.0776, 0.5425], ["Al", 0.0428, 0.8553, 0.6673], ["O", 0.2645, 0.0715, 0.6508], ["O", 0.6055, 0.6692, 0.8803], ["O", 0.3216, 0.6286, 0.6015], ["Al", 0.6642, 0.9039, 0.9244], ["O", 0.6239, 0.1279, 0.4563], ["Ta", 0.4646, 0.7569, 0.8908], ["Ta", 0.406, 0.4165, 0.8049], ["O", 0.0259, 0.458, 0.9006], ["O", 0.1575, 0.0724, 0.7915], ["O", 0.7588, 0.321, 0.4756], ["O", 0.2451, 0.8077, 0.4902], ["O", 0.0285, 0.9119, 0.8871], ["O", 0.3534, 0.0951, 0.7387], ["O", 0.3869, 0.2188, 0.5751], ["Al", 0.3937, 0.4793, 0.9179], ["O", 0.8712, 0.7027, 0.8245], ["Ta", 0.756, 0.0445, 0.624], ["O", 0.0827, 0.7477, 0.9539], ["O", 0.4923, 0.4314, 0.6288], ["O", 0.1704, 0.8177, 0.6352], ["O", 0.3788, 0.3783, 0.4584], ["Al", 0.8862, 0.5987, 0.6847], ["Al", 0.9576, 0.3782, 0.9437], ["O", 0.2302, 0.5034, 0.9442], ["O", 0.0343, 0.221, 0.8398], ["O", 0.0643, 0.1646, 0.7287], ["O", 0.5391, 0.4187, 0.901], ["Al", 0.0319, 0.9922, 0.7641], ["O", 0.3044, 0.4623, 0.8686], ["O", 0.308, 0.5556, 0.7841], ["O", 0.6237, 0.8497, 0.7262], ["Al", 0.3083, 0.0038, 0.7837], ["O", 0.0941, 0.9441, 0.7127], ["O", 0.182, 0.3765, 0.556], ["O", 0.8352, 0.4435, 0.9677], ["O", 0.3653, 0.9571, 0.5739], ["O", 0.7226, 0.9043, 0.818], ["O", 0.8605, 0.0068, 0.5734], ["O", 0.8829, 0.0671, 0.7701], ["O", 0.2558, 0.3025, 0.7929], ["Ta", 0.8108, 0.365, 0.5315], ["O", 0.4792, 0.1882, 0.6623], ["O", 0.1337, 0.1213, 0.5678], ["O", 0.7918, 0.8329, 0.9029], ["O", 0.6488, 0.1297, 0.8597], ["Al", 0.5794, 0.9941, 0.8288], ["O", 0.4541, 0.2817, 0.841], ["O", 0.9283, 0.3938, 0.5794], ["O", 0.6424, 0.6183, 0.986], ["Al", 0.108, 0.3912, 0.6825], ["O", 0.5459, 0.8173, 0.9536], ["O", 0.401, 0.3922, 0.9759], ["O", 0.5763, 0.241, 0.9542], ["O", 0.4892, 0.6738, 0.6676], ["O", 0.9206, 0.2168, 0.5238], ["Al", 0.9145, 0.3289, 0.6319], ["O", 0.4116, 0.6349, 0.9299], ["Ta", 0.7477, 0.969, 0.7409], ["Ta", 0.4302, 0.0441, 0.6258], ["Al", 0.058, 0.466, 0.552], ["Al", 0.3044, 0.0183, 0.9105], ["O", 0.0702, 0.6075, 0.5761], ["Al", 0.2398, 0.2352, 0.5483], ["Ta", 0.2443, 0.7002, 0.807], ["O", 0.7377, 0.6492, 0.6763], ["O", 0.7056, 0.7345, 0.4966], ["Ta", 0.5388, 0.2292, 0.8903], ["O", 0.4976, 0.4551, 0.5429], ["O", 0.1191, 0.6207, 0.4633], ["O", 0.9147, 0.2614, 0.9058], ["O", 0.4592, 0.3506, 0.7501], ["O", 0.9754, 0.4633, 0.5006], ["O", 0.4841, 0.9191, 0.6557], ["O", 0.2943, 0.8615, 0.8968], ["Ta", 0.9041, 0.3675, 0.853], ["O", 0.0021, 0.8732, 0.801], ["O", 0.9985, 0.0934, 0.9519], ["Ta", 0.3758, 0.8779, 0.521], ["O", 0.6821, 0.2997, 0.5642], ["O", 0.2512, 0.1994, 0.4931], ["O", 0.718, 0.873, 0.6327], ["O", 0.0898, 0.6587, 0.7782], ["O", 0.5835, 0.6427, 0.5864], ["O", 0.3943, 0.715, 0.8387], ["Ta", 0.1051, 0.251, 0.7835], ["Ta", 0.6246, 0.7728, 0.6718], ["O", 0.8743, 0.0498, 0.8549], ["O", 0.7793, 0.4701, 0.8692], ["O", 0.5499, 0.5556, 0.4722], ["O", 0.158, 0.6758, 0.8672], ["O", 0.4743, 0.7499, 0.5239], ["O", 0.8678, 0.8447, 0.7356], ["O", 0.7503, 0.0473, 0.688], ["O", 0.9935, 0.0038, 0.6451], ["O", 0.5464, 0.498, 0.8182], ["O", 0.2751, 0.9864, 0.964], ["O", 0.248, 0.2992, 0.6916], ["O", 0.4263, 0.0034, 0.8189], ["O", 0.707, 0.0206, 0.9585], ["O", 0.0295, 0.0023, 0.4901], ["Al", 0.023, 0.5178, 0.7658], ["O", 0.2661, 0.8455, 0.7795], ["Ta", 0.6046, 0.6171, 0.5272], ["O", 0.8088, 0.2799, 0.8153], ["Ta", 0.3911, 0.2364, 0.7111], ["O", 0.0519, 0.3126, 0.9877], ["O", 0.1693, 0.5287, 0.6657], ["Al", 0.1669, 0.5247, 0.8906], ["O", 0.7494, 0.5223, 0.5335], ["O", 0.888, 0.87, 0.9897], ["O", 0.4546, 0.9845, 0.4845]]}, "structure_after_r2scan": {"lattice_angstrom": [[10.99, 0.0, 0.0], [0.0, 10.99, 0.0], [0.0, 0.0, 30.993]], "sites_fractional": [["Si", 0.9689, 0.97, 0.4427], ["Si", 0.2829, 0.2674, 0.4465], ["Si", 0.0209, 0.5188, 0.4502], ["Si", 0.217, 0.7299, 0.4433], ["Si", 0.5274, 0.0335, 0.4379], ["Si", 0.7229, 0.2346, 0.4337], ["Si", 0.4716, 0.4811, 0.436], ["Si", 0.7615, 0.7677, 0.447], ["Ge", 0.1219, 0.3679, 0.4061], ["Si", 0.3766, 0.1312, 0.398], ["Ge", 0.1145, 0.8704, 0.3989], ["Si", 0.365, 0.6299, 0.399], ["Ge", 0.612, 0.3734, 0.3928], ["Si", 0.8768, 0.1242, 0.3998], ["Ge", 0.6212, 0.8697, 0.4006], ["Si", 0.8734, 0.6221, 0.4055], ["Si", 0.0005, 0.2493, 0.3561], ["Ge", 0.249, 0.9993, 0.3555], ["Si", 0.9922, 0.7424, 0.3549], ["Ge", 0.2434, 0.4965, 0.3555], ["Si", 0.4938, 0.2455, 0.3503], ["Ge", 0.7502, 0.998, 0.3544], ["Si", 0.4953, 0.7483, 0.3549], ["Ge", 0.7529, 0.5029, 0.3552], ["Si", 0.1236, 0.1264, 0.3103], ["Si", 0.3764, 0.3736, 0.3103], ["Si", 0.1236, 0.6264, 0.3103], ["Si", 0.3764, 0.8736, 0.3103], ["Si", 0.6236, 0.1264, 0.3103], ["Si", 0.8764, 0.3736, 0.3103], ["Si", 0.6236, 0.6264, 0.3103], ["Si", 0.8764, 0.8736, 0.3103], ["Si", 0.9986, 0.0014, 0.2669], ["Si", 0.2514, 0.2486, 0.2669], ["Si", 0.9986, 0.5014, 0.2669], ["Si", 0.2514, 0.7486, 0.2669], ["Si", 0.4986, 0.0014, 0.2669], ["Si", 0.7514, 0.2486, 0.2669], ["Si", 0.4986, 0.5014, 0.2669], ["Si", 0.7514, 0.7486, 0.2669], ["Ge", 0.1236, 0.3736, 0.2226], ["Si", 0.3764, 0.1264, 0.2226], ["Ge", 0.1236, 0.8736, 0.2226], ["Si", 0.3764, 0.6264, 0.2226], ["Ge", 0.6236, 0.3736, 0.2226], ["Si", 0.8764, 0.1264, 0.2226], ["Ge", 0.6236, 0.8736, 0.2226], ["Si", 0.8764, 0.6264, 0.2226], ["Si", 0.9986, 0.2486, 0.1773], ["Ge", 0.2514, 0.0014, 0.1773], ["Si", 0.9986, 0.7486, 0.1773], ["Ge", 0.2514, 0.5014, 0.1773], ["Si", 0.4986, 0.2486, 0.1773], ["Ge", 0.7514, 0.0014, 0.1773], ["Si", 0.4986, 0.7486, 0.1773], ["Ge", 0.7514, 0.5014, 0.1773], ["Si", 0.1236, 0.1264, 0.133], ["Si", 0.3764, 0.3736, 0.133], ["Si", 0.1236, 0.6264, 0.133], ["Si", 0.3764, 0.8736, 0.133], ["Si", 0.6236, 0.1264, 0.133], ["Si", 0.8764, 0.3736, 0.133], ["Si", 0.6236, 0.6264, 0.133], ["Si", 0.8764, 0.8736, 0.133], ["Si", 0.9994, 0.997, 0.0924], ["Si", 0.2542, 0.2466, 0.0886], ["Si", 0.9971, 0.5025, 0.0885], ["Si", 0.2556, 0.7477, 0.0884], ["Si", 0.5012, 0.0018, 0.0881], ["Si", 0.7524, 0.2488, 0.0893], ["Si", 0.4984, 0.5032, 0.0887], ["Si", 0.7571, 0.7468, 0.0911], ["Ge", 0.1297, 0.3811, 0.0431], ["Si", 0.3911, 0.1414, 0.0432], ["Ge", 0.129, 0.8784, 0.0483], ["Si", 0.3892, 0.6384, 0.0407], ["Ge", 0.629, 0.378, 0.0461], ["Si", 0.884, 0.1241, 0.0477], ["Ge", 0.6299, 0.8681, 0.0477], ["Si", 0.8938, 0.6416, 0.0448], ["Si", 0.0397, 0.1584, 0.9974], ["Ge", 0.2243, 0.0448, 0.0114], ["Si", 0.0008, 0.7814, 0.9975], ["Ge", 0.2749, 0.4926, 0.9997], ["Si", 0.4981, 0.2845, 0.9958], ["Ge", 0.7757, 0.9798, 0.0051], ["Si", 0.5487, 0.7269, 0.9972], ["Ge", 0.7549, 0.5188, 0.0072], ["Al", 0.7679, 0.1062, 0.8161], ["Ta", 0.1774, 0.6438, 0.6241], ["O", 0.4141, 0.1165, 0.9086], ["O", 0.5873, 0.1099, 0.6018], ["O", 0.0441, 0.2609, 0.649], ["O", 0.1764, 0.0919, 0.8871], ["Ta", 0.1064, 0.1076, 0.6746], ["Al", 0.9288, 0.7377, 0.7732], ["O", 0.8018, 0.2231, 0.631], ["Al", 0.1351, 0.7984, 0.9064], ["Al", 0.6202, 0.5131, 0.8663], ["O", 0.548, 0.9055, 0.8822], ["Ta", 0.5292, 0.3193, 0.5806], ["Al", 0.4755, 0.5771, 0.6199], ["O", 0.0, 0.7104, 0.6638], ["O", 0.0685, 0.3906, 0.738], ["O", 0.6367, 0.069, 0.7785], ["O", 0.8606, 0.8759, 0.4554], ["O", 0.8968, 0.599, 0.7397], ["Ta", 0.8601, 0.8508, 0.8516], ["O", 0.0015, 0.4176, 0.8105], ["O", 0.934, 0.4588, 0.6659], ["Ta", 0.0099, 0.0912, 0.8906], ["Ta", 0.9903, 0.0823, 0.5421], ["Al", 0.0594, 0.8565, 0.6655], ["O", 0.2583, 0.0685, 0.6498], ["O", 0.5964, 0.6631, 0.8792], ["O", 0.3298, 0.6106, 0.6011], ["Al", 0.656, 0.8978, 0.9249], ["O", 0.6305, 0.1315, 0.4544], ["Ta", 0.4567, 0.7499, 0.8916], ["Ta", 0.3958, 0.4107, 0.8068], ["O", 0.0214, 0.4472, 0.8996], ["O", 0.1443, 0.0688, 0.7925], ["O", 0.7736, 0.3279, 0.47], ["O", 0.2543, 0.809, 0.487], ["O", 0.0215, 0.9034, 0.8883], ["O", 0.3384, 0.0815, 0.7402], ["O", 0.3847, 0.22, 0.5755], ["Al", 0.3874, 0.4725, 0.9192], ["O", 0.8566, 0.7012, 0.8237], ["Ta", 0.7438, 0.0607, 0.6231], ["O", 0.0774, 0.7393, 0.9555], ["O", 0.5133, 0.4191, 0.6277], ["O", 0.1902, 0.8106, 0.6367], ["O", 0.3772, 0.3807, 0.4557], ["Al", 0.8886, 0.6089, 0.6824], ["Al", 0.9535, 0.3733, 0.9443], ["O", 0.2248, 0.4964, 0.9452], ["O", 0.0255, 0.2162, 0.8416], ["O", 0.0474, 0.1631, 0.7305], ["O", 0.5315, 0.4126, 0.901], ["Al", 0.0202, 0.9917, 0.7643], ["O", 0.2974, 0.4566, 0.8694], ["O", 0.2956, 0.5479, 0.7851], ["O", 0.6155, 0.8528, 0.7208], ["Al", 0.2919, 0.9957, 0.7863], ["O", 0.0886, 0.9468, 0.7128], ["O", 0.1866, 0.3818, 0.5528], ["O", 0.8327, 0.447, 0.9656], ["O", 0.3644, 0.9643, 0.5704], ["O", 0.7187, 0.9108, 0.8199], ["O", 0.8538, 0.0324, 0.5745], ["O", 0.8705, 0.0634, 0.7709], ["O", 0.2448, 0.2966, 0.7915], ["Ta", 0.8202, 0.366, 0.5272], ["O", 0.4675, 0.1805, 0.6671], ["O", 0.1357, 0.1283, 0.5661], ["O", 0.7814, 0.8227, 0.9033], ["O", 0.6365, 0.1197, 0.8602], ["Al", 0.5662, 0.987, 0.8295], ["O", 0.443, 0.2742, 0.8423], ["O", 0.9326, 0.3943, 0.5774], ["O", 0.6405, 0.6175, 0.9843], ["Al", 0.1022, 0.3891, 0.6824], ["O", 0.5384, 0.8126, 0.954], ["O", 0.3976, 0.3885, 0.9762], ["O", 0.5705, 0.2367, 0.9545], ["O", 0.4937, 0.6697, 0.6647], ["O", 0.9331, 0.2202, 0.5187], ["Al", 0.9091, 0.3371, 0.6308], ["O", 0.4054, 0.6282, 0.9304], ["Ta", 0.7384, 0.9691, 0.7396], ["Ta", 0.4187, 0.0501, 0.6239], ["Al", 0.0618, 0.47, 0.5513], ["Al", 0.2967, 0.0109, 0.9098], ["O", 0.0785, 0.6097, 0.5768], ["Al", 0.2427, 0.2396, 0.5466], ["Ta", 0.2338, 0.6927, 0.8092], ["O", 0.7453, 0.6679, 0.6699], ["O", 0.7072, 0.7312, 0.4938], ["Ta", 0.5302, 0.2219, 0.8914], ["O", 0.5103, 0.4423, 0.5429], ["O", 0.1254, 0.6228, 0.4603], ["O", 0.9051, 0.2544, 0.9079], ["O", 0.4482, 0.3446, 0.7516], ["O", 0.9825, 0.4701, 0.4991], ["O", 0.4789, 0.9198, 0.6495], ["O", 0.286, 0.8538, 0.8964], ["Ta", 0.8914, 0.3561, 0.8544], ["O", 0.9926, 0.8705, 0.8008], ["O", 0.0018, 0.091, 0.953], ["Ta", 0.3825, 0.8791, 0.5191], ["O", 0.6943, 0.2917, 0.5569], ["O", 0.2562, 0.2007, 0.4915], ["O", 0.7033, 0.8896, 0.6256], ["O", 0.0767, 0.6509, 0.7818], ["O", 0.59, 0.6355, 0.5854], ["O", 0.3851, 0.7066, 0.8394], ["Ta", 0.0911, 0.2503, 0.7841], ["Ta", 0.6205, 0.7802, 0.6661], ["O", 0.8697, 0.0426, 0.8568], ["O", 0.7702, 0.4647, 0.8684], ["O", 0.5461, 0.5532, 0.4724], ["O", 0.1493, 0.6685, 0.8692], ["O", 0.4823, 0.7524, 0.5242], ["O", 0.8559, 0.8435, 0.7363], ["O", 0.7506, 0.0488, 0.6866], ["O", 0.0094, 0.0024, 0.6416], ["O", 0.5374, 0.4916, 0.8181], ["O", 0.2614, 0.9775, 0.9626], ["O", 0.2327, 0.2807, 0.6919], ["O", 0.4126, 0.9956, 0.8206], ["O", 0.7055, 0.0172, 0.9563], ["O", 0.0273, 0.9991, 0.4905], ["Al", 0.0094, 0.514, 0.7655], ["O", 0.2528, 0.8373, 0.7808], ["Ta", 0.6082, 0.6139, 0.5259], ["O", 0.7945, 0.2638, 0.8192], ["Ta", 0.3779, 0.226, 0.7151], ["O", 0.0495, 0.3104, 0.988], ["O", 0.1759, 0.5196, 0.6653], ["Al", 0.1607, 0.5179, 0.8925], ["O", 0.7546, 0.5221, 0.53], ["O", 0.8874, 0.8698, 0.9874], ["O", 0.4639, 0.9849, 0.4829]]}, "definitions": "The barrier for holes is the channel's valence edge less the insulator's, and that for electrons is the insulator's conduction edge less the channel's. By our own rule, the glass's valence edge passes over one filled level for every 20 anions, which in oxides usually puts it 0.2 to 0.7 eV under the highest, and with nitrogen can put it further. Its conduction edge passes over up to as many empty levels that are spread over fewer than ten atoms.", "run_times": ["r²SCAN and HSE06 on the channel's crystal in our DFT code (8 atoms): 120 s on 16 vCPUs (Intel Xeon).", "melt, quench and vibrations of the glass with PET-MAD, 6 runs (108 atoms): 1,697 to 1,790 s each on 4 vCPUs (AMD EPYC).", "r²SCAN relaxation of the glass in our DFT code, 6 runs (108 atoms): 125 to 575 s each on 16 vCPUs (AMD EPYC).", "levels of the glass in our DFT code, once with HSE06 and twice with dielectric-dependent PBE0, 6 runs (108 atoms): 189 to 618 s each on 16 vCPUs (AMD EPYC, Intel Xeon).", "melt and quench of the insulator on the channel with PET-MAD, 10 runs (224 atoms): 585 to 1,493 s each on 16 vCPUs (AMD EPYC, Intel Xeon).", "r²SCAN relaxation of the stack in our DFT code, 10 runs (224 atoms): 137 to 321 s each on 16 vCPUs (AMD EPYC, Intel Xeon)."]}